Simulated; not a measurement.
{"formula": "Zr2Pt9Au", "space_group": "P4/mmm", "property": "plasma frequency and Fermi velocity", "method": {"name": "r²SCAN", "program": "The DFT code and BoltzTraP2 26.3.1", "known_error": "In our tests on 28 metals, its plasma frequencies missed the measured ones by 13% in the median and were mostly too high, most of all in the magnets Fe and FeSn, at 1.7 and 2.6 times the measured."}, "notes": ["BoltzTraP2 interpolated the bands from 676 irreducible k-points. The sums over the Fermi surface are at 300 K, without spin–orbit coupling. The plasma frequency is Drude's, unscreened. All electrons are taken to have one mean free path λ, which isn't calculated. Correlations that make electrons heavier are left out."], "values": {"plasma_frequency_eV": 4.24, "rms_fermi_velocity_1e5_m_per_s": 4.19, "resistivity_times_mean_free_path_1e-16_ohm_m2": 12.8, "lowest_plasma_frequency_eV": 3.32, "highest_plasma_frequency_eV": 4.63, "resistivity_times_mean_free_path_along_best_axis_1e-16_ohm_m2": 11.1, "resistivity_times_mean_free_path_along_worst_axis_1e-16_ohm_m2": 18.4}, "structure": {"cell": {"a": 3.998, "c": 12.113}, "sites": [["Zr", "2g", 0, 0, 0.329], ["Pt", "1c", 0.5, 0.5, 0], ["Pt", "2e", 0, 0.5, 0.5], ["Pt", "2h", 0.5, 0.5, 0.3353], ["Pt", "4i", 0, 0.5, 0.1707], ["Au", "1a", 0, 0, 0]], "relaxed_in": "r²SCAN", "starting_structure": "a calculated one from the Alexandria database"}, "ground_state": {"method": "r²SCAN", "program": "dft", "energy_above_hull_meV_per_atom": 11, "magnetic_order": "none"}, "notes_on_the_results": {"notes": ["The plasma frequency is 4.63 eV in the ab plane and 3.32 along c, with a root mean square of 4.24. On their own k-mesh, these sums have 0.63 states per eV and atom at the Fermi level.", "The resistivity times λ is 11.1 × 10⁻¹⁶ Ω m² in the ab plane and 18.4 along c, with a harmonic mean of 12.8."]}, "run_times": {"this_property": ["r²SCAN single point with band energies (12 atoms, 256 k-points, bands at 50 k-points): 35 s on 4 vCPUs (Intel Xeon).", "r²SCAN single point with band energies, 6 runs (12 atoms, 256 k-points): from 15 s (bands at 320 k-points) to 55 s (bands at 676 k-points) on 16 vCPUs, summing to 3.6 min.", "BoltzTraP2, band interpolation and Boltzmann transport, 4 runs (12 atoms): from 4 s (9 bands, 50 irreducible k-points) to 11 s (10 bands, 676 irreducible k-points) on 4 vCPUs (AMD EPYC), summing to 25 s.", "Together these used 61 vCPU-minutes."]}}